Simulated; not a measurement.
{"formula": "NiRh3Zn2", "space_group": "Cmmm", "property": "electric field gradients and quadrupole couplings", "method": {"name": "r²SCAN", "program": "our DFT code", "known_error": "In our tests on 74 crystals, none a known magnet or with a U, 83 quadrupole couplings lay typically 10% from the measured ones, but small ones can be far off, and in four salts with nearly degenerate d orbitals Fe's Mössbauer splittings were mostly 1.6 to 3 times too large."}, "notes": ["The gradients are for atoms at rest. Vzz is the tensor's principal value of largest size. A coupling is the size of eQVzz/h, for the isotope's tabulated quadrupole moment Q (Stone, IAEA, INDC(NDS)-0833, 2021). A site's number counts its element's sites in the structure's order.", "The gradient at Ni is less sure than the known error says. In our repeats of gradients over 0.3 × 10²¹ V/m² that passed our other checks, our DFT code's and VASP's sizes differed by over a quarter at 17 of 48 sites of Ni and 12 of 44 of Ir, against 4% of all others.", "The gradients are those of the magnetic state, whose order, uneven filling of the orbitals or slight distortion can give a site a gradient or an asymmetry that the structure's symmetry forbids. Where it makes a site's atoms differ, the largest is given. An NQR line leaves out the hyperfine field of that order, which would split it.", "The remaining notes are on the crystal's structure and ground state.", "r²SCAN can give a metal moments that are too large, or that the real one lacks, and can choose the wrong order."], "caution": "Some of these results are doubtful; see the notes after them.", "structure": {"cell": {"a": 4.188, "b": 12.581, "c": 5.945}, "sites": [["Ni", "4i", 0, 0.1648, 0], ["Rh", "4k", 0, 0, 0.2473], ["Rh", "8n", 0, 0.3312, 0.2434], ["Zn", "2b", 0.5, 0, 0], ["Zn", "2c", 0.5, 0, 0.5], ["Zn", "4j", 0, 0.1666, 0.5]], "relaxed_in": "r²SCAN", "starting_structure": "a calculated one from the Alexandria database"}, "values": {"sites": {"Ni": {"Vzz_1e21_V_per_m2": 0.93, "asymmetry": 0.05, "isotope": "61Ni", "quadrupole_coupling_size_MHz": 3.65, "highest_NQR_line_MHz": 1.82}, "Rh1": {"Vzz_1e21_V_per_m2": 1.75, "asymmetry": 0.04}, "Rh2": {"Vzz_1e21_V_per_m2": 0.82, "asymmetry": 0.37}, "Zn1": {"Vzz_1e21_V_per_m2": -0.32, "asymmetry": 0.56, "Vzz_axis": "along a", "isotope": "67Zn", "quadrupole_coupling_size_MHz": 0.942, "highest_NQR_line_MHz": 0.268}, "Zn2": {"Vzz_1e21_V_per_m2": 0.74, "asymmetry": 0.83, "Vzz_axis": "along b", "isotope": "67Zn", "quadrupole_coupling_size_MHz": 2.19, "highest_NQR_line_MHz": 0.595}, "Zn3": {"Vzz_1e21_V_per_m2": 0.44, "asymmetry": 0.28, "Vzz_axis": "along a", "isotope": "67Zn", "quadrupole_coupling_size_MHz": 1.29, "highest_NQR_line_MHz": 0.382}}}, "ground_state": {"method": "r²SCAN", "program": "our DFT code", "energy_above_hull_meV_per_atom": 29, "magnetic_order": "ferromagnetic"}, "notes_on_the_results": {"notes": ["At Zn1, a coarser mesh of k-points changes the gradient by 11%.", "At Zn2, a coarser mesh of k-points changes the gradient by 6%.", "At Zn3, a coarser mesh of k-points changes the gradient by 7%.", "At Ni, Rh1 and Rh2, a coarser mesh of k-points may change the gradient by up to a quarter, or by 0.04 × 10²¹ V/m² where it is small.", "Where the asymmetry is near 1, Vzz's sign and axis say little."]}, "run_times": {"this_property": ["Our DFT code, r²SCAN single point with electric field gradients, 2 runs (12 atoms, spin-polarised): 33 s (540 k-points) and 1.9 min (1,200 k-points) on 16 vCPUs."]}}